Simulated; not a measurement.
{"title": "A matched pair for the selective deposition of Ru: Ru(dmpd)₂, with BuSH as the inhibitor, on Cu(111) and on SiOCH", "precursor": "Ru(dmpd)₂ [bis(2,4-dimethylpentadienyl)ruthenium]", "inhibitor": "BuSH [butanethiol]", "co-reactant": "H₂ [hydrogen]", "series": ["Selective deposition: each precursor, after BuSH [butanethiol], on two surfaces. The first is bare Cu(111), and the second is methylated amorphous SiO₂ (a model of SiOCH), with 2.8 Si–CH₃ and 1.4 OH per nm²", "Selective deposition: Ru(dmpd)₂ [bis(2,4-dimethylpentadienyl)ruthenium], after each inhibitor, on two surfaces. The first is bare Cu(111), and the second is methylated amorphous SiO₂ (a model of SiOCH), with 2.8 Si–CH₃ and 1.4 OH per nm²"], "method": "Plane-wave PAW DFT, on periodic slabs. Learned potentials quenched any glass and proposed the poses and paths, and r²SCAN+rVV10 refined the lowest, so it gives the structures, bond lengths and charges. The other functionals' energies are single points on those structures, with hybrids only where the slab has a gap. A lower pose or path may exist, and only a few sorts of first reaction were searched. On a layer those were up to three sorts at what is left of the surface, and one attack on the inhibitor.", "known_errors": "Such calculations failed our test of whether they predict a measured selectivity. A kinetic rule, which we fixed beforehand, turned their energies into a call of growth on one surface, on the other, or with no selectivity. It was right for 22 of 50 published cases (44%), where always saying “no selectivity” is right for 25. Of the 25 selective cases it got 6 and had 3 backwards, and it called 9 of the other 25 selective. Where all the functionals agreed it was right for 19 of 38. On 24 further cases it got 11, as does that same guess. This tests the slabs, the energies and that rule together, and says nothing of any one energy's accuracy. The simpler comparisons of rates that are given here weren't tested themselves, and neither they nor the methods' agreement should be read as a forecast of whether or where a film grows. Each surface is one small, ideal patch, which is taken to stay as it is. A rate is that of the most reactive site that was found, however scarce, so a face with few such sites can seem as reactive as one with many. Steps, grain boundaries, dirt, later reactions, the precursor's decomposition in the gas and the growth of nuclei are left out, so a ratio of first steps' rates isn't a film's selectivity. This method's transition states missed our check against measurements: r²SCAN+rVV10 put 18 of 19, mostly of small molecules on silicon and metals, lower against the gas than experiments do, and was off by 0.38 eV on average (76% of their mean size, or 3.7 decades in a rate at 250 °C), and rev-vdW-DF2 by 0.30 eV (59%). A second check judged r²SCAN+rVV10's mean errors by pass marks that we fixed beforehand. Its measurements are mostly of small molecules, and its desorptions mostly of weakly bound ones, near 200 K. The 55 free-energy barriers to desorption from metals were 22% off, mostly too high, which passes, but is no better than guessing one value for all (rev-vdW-DF2 was 30% off, mostly too low, and misses). Without Au and Ag r²SCAN+rVV10's error is 32%, which would miss. The 31 on bare oxides and graphite were 18% off, which passes (rev-vdW-DF2 was 29% off, and misses). The 20 prefactors of desorption were 1.5 decades off, mostly too high, which only just passes, but is no better than guessing one value for all. The 16 free-energy barriers to a first reaction on metals were 26% off, mostly too low, which misses (rev-vdW-DF2 was 26% off, mostly too low, and misses). The 14 free-energy barriers to a layer's decomposition on metals were 51% off, mostly too high, which misses, and is no better than guessing one value for all (rev-vdW-DF2 was 50% off, and misses). The worst was four times too high, in a perfect layer that left its fragments no free site, and 3 more layers gave no value. The 10 chances that a precursor reacts at a collision were 4.2 decades off, too high in 8, which misses, and is no better than guessing one value for all (rev-vdW-DF2 was 4.0 decades off, too high in 8, and misses). About half of those references are our estimates from the dose that saturates a face, whereas the calculation is for its best site. The 12 chances that H₂ or CH₄ reacts at a collision with a metal were 1.6 decades off, too high in 12, which passes (rev-vdW-DF2 was 1.0 decades off, too high in 10, and passes). The 43 full layers' densities were 27% off, which misses. On metals the outcome was right for 42 of 43 molecules that react on heating, and 18 of 27 that leave whole, which misses. Another 5 of its slowest cases hadn't ended. No rate was checked for a precursor of Mo, Ru or Hf, on a native oxide, or for any precursor on a layer. The SiOCH slab may not be in its lowest form. ", "definitions": "Energies are electronic ones, in eV, with no zero-point term. A binding energy, a top and a reaction energy count from the surface and the molecule apart, and are negative where they lie lower. A reaction's top is its highest saddle, or what stands in for one, and its products may lie higher still. Its barrier is that top above the whole molecule's bound state, as it's given. No barrier was searched between that state and the gas or a path's start, so the desorption barrier is taken as the binding's size. A reaction's values are those of the site where its path was followed, and its product may lie lower at another. A table of the fastest reaction's rates takes each method's own fastest at each temperature. But on a layer each reaction's way in from the gas was followed too, and gives the top where it's the harder step. A layer's loss counts from the intact layer, with any co-reactant apart. It's that of one of the better-held molecules, so a weaker one may go sooner, and the last ones later. A method that has no value for it is given r²SCAN+rVV10's in the fates. Those and the uptakes are a freshly dosed layer's, before any co-reactant. A star marks what is bound to the surface, and ·H a molecule or ligand that has taken up a hydrogen.", "rates": {"about": "Rates are by transition-state theory, from each named method's energies on r²SCAN+rVV10's structures, with a value for each temperature. The spread is the range of the methods' logarithms. rev-vdW-DF2 and optB88-vdW are close kin, so their agreement shows little. Gases are ideal, with their translation, rigid rotation, symmetry number and spin. Calculated vibrations are r²SCAN+rVV10's harmonic ones, of the whole molecule and of the surface's light atoms that it engages. A small imaginary one counts as real, and any under 50 cm⁻¹ is raised to that. Estimated vibrations come from a rule of ours, which turns a gas's rigid motions into soft vibrations and is fitted to calculated ones, so their prefactors are only typical ones. On 919 calculated states, most of them outside that fit, it misses the free energy's thermal part by 12% on average (about 13-fold in a rate at 280 °C), and by far more with bulky ligands, so it's shifted to match a like calculated state where there is one. For a bulky precursor that is bonded or reacting on an insulator's layer, that shift instead comes from fits of ours to how tightly its structure is held, made on about 4,000 calculated states. With each face left out in turn, they miss those states' thermal part by 5% on average (about threefold in a rate at 250 °C). They're less sure in the most crowded states, and at a top that is no saddle. On a conductor's layer the same fits are used, and are less sure, since they were made on insulators. They're corrected there by half of their mean miss on the clean face, for that precursor or else for others. Every site is taken to cover 0.2 nm², to match the calculated one, to ignore its neighbours and to trap each molecule that strikes it while it's empty. Desorption follows from that by detailed balance. “At once” marks a constant over kT/h, about 10¹³ s⁻¹, where this theory fails and no spread is given. A reaction's rate is how fast an unreacted site is converted for good, if that were its only reaction. A product can fall back until its by-product leaves, or until a further step uses it up, which is assumed to take a second. Only the time that a site spends unreacted is counted, so a rate can exceed that step's. A layer's group that leaves as a molecule counts as lost only once it's in the gas. An H atom that splits off an arriving molecule on a metal is assumed not to return. The rate includes the wait for a molecule, so it can't exceed the collisions, and methods that all reach that limit may still differ on the barrier. Tunnelling, other conformers and a weakly bound molecule's free gliding are left out, so the spread isn't the whole error. These are single steps on an ideal face, and not rates of growth.", "celsius": [150, 250, 350], "pressures_Pa": {"precursor": 10, "inhibitor": 100, "co-reactant": 100}}, "surfaces": {"Cu(111)": {"is": "bare Cu(111)", "work_function_eV": {"r²SCAN+rVV10": 4.94}}, "SiOCH": {"is": "methylated amorphous SiO₂ (a model of SiOCH), with 2.8 Si–CH₃ and 1.4 OH per nm²", "note": "This is one patch of 1.5 nm² of one glass, whose sites differ from each other and from other patches'. It has strained small rings, and hollows about 5 Å deep. Its methyls are all on top, where a real low-k film also has them inside, and often pores.", "slab's_band_edges_from_the_vacuum_eV": {"r²SCAN+rVV10": {"highest_filled": -7.73, "lowest_empty": -1.43}, "HSE06-D3(BJ)": {"highest_filled": -8.57, "lowest_empty": -1.24}}}}, "precursor_on_the_clean_surfaces": {"Cu(111)": {"cell": "1.48 nm², 108 atoms before the gas, 3×3 k-points and 510 eV", "whole_molecule": {"shortest_distances_Å": {"its H to the face's Cu": 2.11}, "bader_charge_of_the_bound_molecule_e": 0.05, "binding_energy_eV": {"r²SCAN+rVV10": -1.17, "rev-vdW-DF2": -0.84, "optB88-vdW": -1.01, "spread": "0.33 eV (28%)"}, "vibrations": "calculated", "desorption": {"log10_prefactor_per_second_at_250_C": 17.1, "log10_rate_constant_per_second": {"r²SCAN+rVV10": [4.0, 6.5, 8.2], "rev-vdW-DF2": [7.8, 9.6, 10.8], "optB88-vdW": [5.8, 8.0, 9.5], "spread": [3.8, 3.1, 2.6]}}}, "fastest_reaction_by_r²SCAN+rVV10_at_250_C": {"equation": "Ru(dmpd)₂ → C₁₄H₂₁Ru* + H*, by C–H scission", "doubts": ["Some of these results are doubtful; see the notes after them."], "sort": "scission of one of its C–H bonds", "lengths_at_its_top_Å": {"C–H, parting": 1.71}, "bader_charge_of_the_gas's_atoms_at_its_end_e": -0.59, "reaction_energy_eV": {"r²SCAN+rVV10": -0.69, "rev-vdW-DF2": -0.13, "optB88-vdW": -0.17, "spread": "0.56 eV (81%)"}, "vibrations": "calculated", "log10_prefactor_per_second_at_250_C": 12.6, "notes_on_the_results": {"doubts": ["By r²SCAN+rVV10 at 250 °C its H could return within a second, so its rate holds only if that H is carried off."]}}, "other_reactions": [{"equation": "Ru(dmpd)₂ → Ru(dmpd)* + dmpd*", "doubts": ["Some of these results are doubtful; see the notes after them."], "r²SCAN+rVV10": {"reaction_energy_eV": -1.3}, "notes_on_the_results": {"doubts": ["Its top is a constrained structure, and no saddle.", "On its path the molecule comes near its periodic image, so the values include that contact."]}}]}}, "inhibitor_on_the_clean_surfaces": {"Cu(111)": {"cell": "0.88 nm², 64 atoms before the gas, 4×4 k-points and 510 eV", "whole_molecule": {"shortest_distances_Å": {"its S to the face's Cu": 2.34}, "bader_charge_of_the_bound_molecule_e": 0.05, "binding_energy_eV": {"r²SCAN+rVV10": -1.14, "rev-vdW-DF2": -0.9, "optB88-vdW": -1.0, "spread": "0.24 eV (21%)"}, "vibrations": "calculated", "desorption": {"log10_prefactor_per_second_at_250_C": 17.3, "log10_rate_constant_per_second": {"r²SCAN+rVV10": [4.6, 7.0, 8.7], "rev-vdW-DF2": [7.4, 9.3, 10.6], "optB88-vdW": [6.3, 8.4, 9.9], "spread": [2.8, 2.3, 1.9]}}}, "fastest_reaction_by_r²SCAN+rVV10_at_250_C": {"equation": "BuSH → SBu* + H*, by S–H scission", "doubts": ["Some of these results are doubtful; see the notes after them."], "sort": "scission of its S–H bond", "lengths_at_its_top_Å": {"S–H, parting": 1.67}, "bader_charge_of_the_gas's_atoms_at_its_end_e": -0.68, "reaction_energy_eV": {"r²SCAN+rVV10": -1.89, "rev-vdW-DF2": -1.42, "optB88-vdW": -1.44, "spread": "0.47 eV (25%)"}, "vibrations": "calculated", "log10_prefactor_per_second_at_250_C": 13.1, "notes_on_the_results": {"doubts": ["Its reaction energy is that of a lower form of the product, to which no way was calculated."]}}, "other_reactions": [{"equation": "BuSH → SH* + C₄H₉*", "doubts": ["Some of these results are doubtful; see the notes after them."], "r²SCAN+rVV10": {"reaction_energy_eV": -1.34}, "notes_on_the_results": {"doubts": ["At 250 °C its product mostly falls back.", "Its reaction energy is that of a lower form of the product, to which no way was calculated."]}}]}, "SiOCH": {"cell": "1.45 nm², 109 atoms before the gas, 1×1 k-points and 540 eV", "whole_molecule": {"shortest_distances_Å": {"its S to the face's H": 2.22, "its H to the face's O": 2.27}, "bader_charge_of_the_bound_molecule_e": 0.06, "binding_energy_eV": {"r²SCAN+rVV10": -0.76, "rev-vdW-DF2": -0.75, "optB88-vdW": -0.96, "HSE06-D3(BJ)": -0.87, "ωB97M-V": -0.77, "spread": "0.21 eV (28%)"}, "vibrations": "calculated", "desorption": {"log10_prefactor_per_second_at_250_C": 16.9, "log10_rate_constant_per_second": {"r²SCAN+rVV10": [9.3, 10.8, 11.7], "rev-vdW-DF2": [9.4, 10.8, 11.8], "optB88-vdW": [6.8, 8.8, 10.1], "HSE06-D3(BJ)": [7.9, 9.6, 10.8], "ωB97M-V": [9.1, 10.6, 11.6], "spread": [2.6, 2.0, 1.7]}}}, "fastest_reaction_by_r²SCAN+rVV10_at_250_C": {"equation": "OH* + BuSH → SBu* + H₂O", "sort": "condensation of its S–H with the face's O–H group", "lengths_at_its_top_Å": {"S–H, parting": 1.76, "Si–O, parting": 1.8, "H–O, forming": 1.11, "Si–S, forming": 2.4}, "reaction_energy_with_the_by_product_in_the_gas_eV": {"r²SCAN+rVV10": 0.29, "rev-vdW-DF2": 0.25, "optB88-vdW": 0.14, "HSE06-D3(BJ)": 0.13, "ωB97M-V": 0.24, "spread": "0.16 eV (55%)"}, "desorption_barrier_of_the_by_product_eV": {"r²SCAN+rVV10": 0.32, "rev-vdW-DF2": 0.26, "optB88-vdW": 0.31, "HSE06-D3(BJ)": 0.26, "ωB97M-V": 0.28, "spread": "0.06 eV (19%)"}, "vibrations": "calculated and estimated", "log10_prefactor_per_second_at_250_C": 11.5}, "other_reactions": [{"equation": "BuSH → SBu* + H*, by S–H scission, opening one of the face's Si–O bonds", "r²SCAN+rVV10": {"reaction_energy_eV": -0.4}, "notes_on_the_results": {"doubts": ["At 250 °C its product mostly falls back."]}}]}}, "inhibitor_layers": {"Cu(111)": {"form": "a layer of C₄H₉S from BuSH, held by S–Cu bonds (BuSH → C₄H₉S* + ½ H₂)", "molecules_in_the_cell": 9, "molecules_per_nm2": 6.1, "height_Å": 7.9, "bonds_to_the_face": {"S–Cu": {"for_each_molecule": 3.0, "mean_Å": 2.31}}, "share_of_the_face_hidden_from_above": 0.97, "widest_opening_from_above_Å": 0.4, "widest_opening_with_one_missing_Å": 2.2, "energy_of_adding_the_first_eV": {"r²SCAN+rVV10": -1.59, "rev-vdW-DF2": -1.2, "optB88-vdW": -1.23, "spread": "0.39 eV (25%)"}, "loss_by_heat": {"equation": "C₄H₉S* → C₄H₉* + S*", "doubts": ["Some of these results are doubtful; see the notes after them."], "reaction_energy_eV": {"r²SCAN+rVV10": 1.39, "rev-vdW-DF2": 1.29, "optB88-vdW": 1.25, "spread": "0.14 eV (10%)"}, "vibrations": "calculated and estimated", "log10_rate_of_crossing_its_top_per_molecule_per_second": {"r²SCAN+rVV10": [-5.1, -1.6, 0.7], "rev-vdW-DF2": [-3.7, -0.5, 1.7], "optB88-vdW": [-3.4, -0.3, 1.9], "spread": [1.7, 1.3, 1.2]}, "notes_on_the_results": {"doubts": ["By r²SCAN+rVV10 at 250 °C its product mostly falls back, so its rate of crossing is an upper limit on its decomposing by this path.", "In C₄H₉S* → C₄H₉* + S* nothing was followed to the gas. Its products lie where the path ended, which may be far above their lowest places. So the molecule may decompose nearly as fast as it crosses that top."]}}, "loss_by_H₂": {"equation": "C₄H₉S* + H₂ → BuSH + H*", "reaction_energy_with_the_by_product_in_the_gas_eV": {"r²SCAN+rVV10": 1.69, "rev-vdW-DF2": 1.47, "optB88-vdW": 1.7, "spread": "0.23 eV (14%)"}, "the_same_with_the_product_settled_to_a_lower_form_which_the_rates_do_not_use_eV": {"r²SCAN+rVV10": 1.4, "rev-vdW-DF2": 1.22, "optB88-vdW": 1.45, "spread": "0.23 eV (16%)"}, "vibrations": "calculated", "notes_on_the_results": {"doubts": ["This is of H₂'s binding. No bound state of the whole molecule was found."]}}}, "SiOCH": {"no_layer": "No layer was built, since by r²SCAN+rVV10 the whole molecule leaves within a second even at 100 °C, and no reaction that was found would leave a lasting product within an hour at 1 kPa and up to 400 °C."}}, "precursor_on_a_full_layer": {"Cu(111)": {"note": "These take the layer as given, though r²SCAN+rVV10 doesn't show it to stay at 350 °C.", "cell": "1.48 nm², with 234 atoms in the slab and its layer, 2×2 k-points and a cutoff of 510 eV", "whole_molecule": {"shortest_distances_Å": {"its H to an inhibitor's H": 2.12}, "height_of_its_Ru_above_the_undisturbed_layer's_highest_heavy_atom_Å": 4.2, "bader_charge_of_the_bound_molecule_e": 0.01, "binding_energy_eV": {"r²SCAN+rVV10": -0.41, "rev-vdW-DF2": -0.38, "optB88-vdW": -0.61, "spread": "0.23 eV (56%)"}, "vibrations": "estimated", "desorption": {"log10_rate_constant_per_second": {"r²SCAN+rVV10": ["at once", "at once", "at once"], "rev-vdW-DF2": ["at once", "at once", "at once"], "optB88-vdW": ["at once", "at once", "at once"]}}}}}, "precursor_on_a_layer_with_one_molecule_missing": {"Cu(111)": {"note": "These take the layer as given, though r²SCAN+rVV10 doesn't show it to stay at 350 °C.", "cell": "1.48 nm², with 220 atoms in the slab and its layer, 2×2 k-points and a cutoff of 510 eV", "whole_molecule": {"shortest_distances_Å": {"its H to an inhibitor's H": 2.21}, "height_of_its_Ru_above_the_undisturbed_layer's_highest_heavy_atom_Å": 2.8, "bader_charge_of_the_bound_molecule_e": 0.02, "binding_energy_eV": {"r²SCAN+rVV10": -0.63, "rev-vdW-DF2": -0.53, "optB88-vdW": -0.83, "spread": "0.30 eV (48%)"}, "vibrations": "estimated", "desorption": {"log10_rate_constant_per_second": {"r²SCAN+rVV10": [12.8, "at once", "at once"], "rev-vdW-DF2": ["at once", "at once", "at once"], "optB88-vdW": [10.4, 12.1, "at once"]}}}, "fastest_reaction_by_r²SCAN+rVV10_at_250_C": {"equation": "Ru(dmpd)₂ → C₁₄H₂₁Ru* + H*, by C–H scission", "doubts": ["Its way in between the inhibitors wasn't followed all the way from the gas, and may have a higher point.", "Some of these results are doubtful; see the notes after them."], "sort": "scission of one of its C–H bonds", "lengths_at_its_top_Å": {"C–H, parting": 1.66}, "reaction_energy_eV": {"r²SCAN+rVV10": 1.75, "rev-vdW-DF2": 1.71, "optB88-vdW": 1.24, "spread": "0.51 eV (29%)"}, "vibrations": "estimated", "log10_prefactor_per_second_at_250_C": 12.7, "notes_on_the_results": {"doubts": ["Its saddle wasn't followed down to the reactants and the products.", "Its product has a RuC₁₄H₂₁ with no bond to the face or the layer. Whether that would stay wasn't calculated.", "The search drew one of the face's own Cu atoms 2.1 Å up, and the energies include that. No barrier to that was calculated."]}}}}, "comparison": {"about": "These are calculated steps on ideal slabs, and no forecast of whether or where a film grows, even where the methods agree. A rule that we built on such steps called 22 of 50 published cases of selective deposition rightly (44%), where always saying “no selectivity” gets 25. What follows comes from the same states as the rates above. The precursor's uptake is how often an empty site gains it for at least a second. Where the bound molecule stays that long, every collision is assumed to count, less any that a calculated saddle before that state turns back. Otherwise it's the collisions times the chance of its likeliest reaction that leaves its central atom there. It has a range where a product can fall back or carry that atom off, or where the whole molecule, if it ignored its neighbours, would fill most sites but leaves within a second, as the further step that uses that state up takes a second or no time. Where r²SCAN+rVV10 has a by-product leave within that second, its calculated exit is the further step, and gives no range. By our own criterion the inhibitor stays where a lone molecule takes the layer's form within 100 s at 100 Pa, and then can't return to the gas within a second. A form that loses an H to a metal, or an acidic one to a bare metallic nitride's N or a metal's adsorbed O (whose hop to the metal is assumed), stays instead unless it's over 0.2 eV uphill in free energy, with that H adsorbed or gone as H₂ at 0.1 Pa, and always where we lack the H's energy. The layer is then taken to be complete, unless heat removes one of its molecules, or takes one over the top of a scission on a metal (other than a β hydrogen's), within a second, which may only thin it, and the precursor then has no rate. Nor has it where a form that wouldn't last crosses such a top, or loses one of two fragments other than H, sooner than it returns to the gas. Otherwise, where no form stays the surface is taken to be clean, though a few molecules may still break there, and where only another form does, whose layer wasn't calculated, the precursor has no rate. A layer is full by our own cut-off on what a further molecule gains, and a missing molecule's site is as it was before the inhibitor came. Further bonds, cross-links and reactions of a molecule's leftover ligands are left out, and only a few sorts of loss were searched. A form that has given off a by-product is assumed not to return, though on a hydroxylated oxide it might, by taking a neighbouring OH's proton.", "the_inhibitor's_fate": {"Cu(111)": {"r²SCAN+rVV10": ["stays", "stays", "may decompose"], "rev-vdW-DF2": ["stays", "stays", "may decompose"], "optB88-vdW": ["stays", "stays", "thins or decomposes"]}, "SiOCH": {"r²SCAN+rVV10": ["reacts too slowly to stay", "reacts too slowly to stay", "reacts too slowly to stay"], "rev-vdW-DF2": ["reacts too slowly to stay", "reacts too slowly to stay", "reacts too slowly to stay"], "optB88-vdW": ["reacts too slowly to stay", "reacts too slowly to stay", "reacts too slowly to stay"], "HSE06-D3(BJ)": ["reacts too slowly to stay", "reacts too slowly to stay", "reacts too slowly to stay"], "ωB97M-V": ["reacts too slowly to stay", "reacts too slowly to stay", "reacts too slowly to stay"]}}, "log10_of_the_precursor's_uptake_on_Cu(111)_over_that_on_SiOCH": {"without the inhibitor": {"r²SCAN+rVV10": ["7.2 to 10.8", 5.7, 4.8], "rev-vdW-DF2": [3.0, 2.4, 2.0], "optB88-vdW": [-0.2, -0.3, -0.2], "spread": [11.0, 6.0, 5.0]}}, "at_250_C": {"the inhibitor": "By r²SCAN+rVV10, on Cu(111) the inhibitor stays, and on SiOCH it reacts too slowly to stay. On Cu(111) heat breaks up a better-held molecule of the layer in very roughly 10^2 s (C₄H₉S* → C₄H₉* + S*, +1.4 eV), though its fragments lie so high, where its path ended, that they would nearly always rejoin. What that leaves can differ from the calculated gap.", "without the inhibitor": "By r²SCAN+rVV10, on Cu(111) the precursor is taken up by reacting (Ru(dmpd)₂ → C₁₄H₂₁Ru* + H*, by C–H scission), at about 10^0 s⁻¹. On Cu(111) that holds only if the H that it loses doesn't return, which is unlikely unless it reacts further, as the step is uphill in free energy even with that H gone as H₂. On SiOCH the precursor is taken up by reacting (O–H* + Ru(dmpd)₂ → O–Ru(dmpd)* + Hdmpd), at about 10^-5 s⁻¹. On SiOCH that reaction may have an easier way than the one that is given, so the rate may be too low. Its calculated uptake is at least tenfold faster on Cu(111) by r²SCAN+rVV10 and rev-vdW-DF2, but within tenfold on the two by optB88-vdW."}}, "run_times": {"about": "Measured hours of all the calculations that this pair draws on, most of which other records share. A card is a GPU.", "programs": ["dft", "dft", "PET-MAD-S 1.6.0", "dft-python", "simple-dftd3 1.7"], "r²SCAN+rVV10": {"core_hours": 3035.77, "card_hours": 0.41}, "rev-vdW-DF2": {"core_hours": 306.96}, "optB88-vdW": {"core_hours": 338.04}, "HSE06-D3(BJ)": {"core_hours": 9.03, "card_hours": 0.05}, "ωB97M-V": {"core_hours": 106.75, "card_hours": 0.09}, "searches, and other runs": {"core_hours": 919.64, "card_hours": 0.22}}}